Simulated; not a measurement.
{"series": "Capture at the (-2/-3) level of H_i in monoclinic HfO₂, alone and with a neighbouring defect", "what_changes": "the neighbour", "about": "These values are gathered from the members' own records, and the series may have further members that aren't given here. A pair of members is compared in the methods that have both. The methods disagree on it if two put it in opposite orders, each by more than any stated margin, and it's otherwise too close to tell if one is within that margin. Signs are counted likewise. A percentage is null where the mean size is within the margin. Agreement between methods doesn't show that they're right.", "quantities": [{"quantity": "the level above the valence band, in eV", "methods_and_checks": ["DFT, in supercells of 120 to 224 sites, with the screened hybrid HSE06, r²SCAN with 1/ε∞ of exact exchange (DD-r²SCAN), the middle-range hybrid HISS and plain r²SCAN. Each has its own band edges and its own curves, along the line between the two charges' minima. A small v is a vacancy. HSE06's levels passed their lab check, missing 55 measured ones, mostly in Si, Ge and GaN, by 0.13 eV on average (10% of the gap), while HISS's and r²SCAN's failed it. HSE06's differences within a host missed by 0.14 eV, nearly their own mean size, its only three in oxides were about 0.4 eV too shallow, and no gate oxide or silicon nitride was checked."], "members": [{"member": "v_Hf–H_i", "note": "-2 is never the stable charge. Its own record has further notes.", "HSE06": 1.57, "DD-r²SCAN": 2.08, "HISS": 2.18, "r²SCAN": 0.83}, {"member": "C_O–H_i", "note": "It lies on site 1 of O's 2 kinds (4 Hf at a mean 2.20 Å in the crystal). -2 is never the stable charge. Its own record has further notes."}, {"member": "Ti_Hf–H_i", "note": "Its own record has further notes. It's outside the gap in r²SCAN.", "HSE06": 5.51, "DD-r²SCAN": 5.86, "HISS": 6.06, "r²SCAN": 4.64}, {"member": "Sn_Hf–H_i", "note": "-2 is never the stable charge. Its own record has further notes.", "HSE06": 4.37, "DD-r²SCAN": 4.89, "HISS": 5.04, "r²SCAN": 3.68}, {"member": "W_Hf–H_i", "HSE06": 5.21, "DD-r²SCAN": 5.76, "HISS": 6.01, "r²SCAN": 4.37}]}, {"quantity": "the mean of the two charges' relaxation energies, in eV"}, {"quantity": "the classical barrier to capturing an electron, in eV, where the level is in the gap and the curves give one under 2.5", "methods_and_checks": ["DFT, in supercells of 120 to 224 sites, with the screened hybrid HSE06, r²SCAN with 1/ε∞ of exact exchange (DD-r²SCAN), the middle-range hybrid HISS and plain r²SCAN. Each has its own band edges and its own curves, along the line between the two charges' minima. A small v is a vacancy. These missed their lab check: half of 16 in HSE06 were 0.12 to 2.3 eV where the measured activation energy is under 0.09, so a high one doesn't show that the real capture is slow."], "members": [{"member": "v_Hf–H_i", "note": "-2 is never the stable charge. Its own record has further notes."}, {"member": "C_O–H_i", "note": "It lies on site 1 of O's 2 kinds (4 Hf at a mean 2.20 Å in the crystal). -2 is never the stable charge. Its own record has further notes."}, {"member": "Ti_Hf–H_i", "note": "Its own record has further notes.", "DD-r²SCAN": 0.02, "HISS": 0.08}, {"member": "Sn_Hf–H_i", "note": "-2 is never the stable charge. Its own record has further notes.", "HSE06": 0.01, "DD-r²SCAN": 0.05, "HISS": 0.01, "r²SCAN": 0.01}, {"member": "W_Hf–H_i", "HSE06": 0.04, "DD-r²SCAN": 0.0, "HISS": 0.04}]}, {"quantity": "the classical barrier to capturing a hole, in eV, where the level is in the gap and the curves give one under 2.5", "methods_and_checks": ["DFT, in supercells of 120 to 224 sites, with the screened hybrid HSE06, r²SCAN with 1/ε∞ of exact exchange (DD-r²SCAN), the middle-range hybrid HISS and plain r²SCAN. Each has its own band edges and its own curves, along the line between the two charges' minima. A small v is a vacancy. These missed their lab check: half of 16 in HSE06 were 0.12 to 2.3 eV where the measured activation energy is under 0.09, so a high one doesn't show that the real capture is slow."], "members": [{"member": "v_Hf–H_i", "note": "-2 is never the stable charge. Its own record has further notes. HSE06's, DD-r²SCAN's, HISS's and r²SCAN's rest on an extended curve.", "HSE06": 0.03, "r²SCAN": 0.0}, {"member": "C_O–H_i", "note": "It lies on site 1 of O's 2 kinds (4 Hf at a mean 2.20 Å in the crystal). -2 is never the stable charge. Its own record has further notes. HSE06's, DD-r²SCAN's, HISS's and r²SCAN's rest on an extended curve."}, {"member": "Ti_Hf–H_i", "note": "Its own record has further notes. HSE06's is over 2.5."}, {"member": "Sn_Hf–H_i", "note": "-2 is never the stable charge. Its own record has further notes. HSE06's is over 2.5."}, {"member": "W_Hf–H_i", "note": "HSE06's is over 2.5."}]}]}